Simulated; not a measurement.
{"subject": "Segregation of Ni to the coincidence interface of Ir(111) with bcc Ta(110)", "series": ["Guests at the coincidence interface of Ir(111) with bcc Ta(110), in which the guest changes", "Ni at the interfaces of Ir (fcc), in which the other material or the faces that meet changes"], "method": "Plane-wave PAW r²SCAN, at a cutoff of 570 eV, with no spin–orbit coupling, zero-point energy or entropy. The periodic cell has 112 sites and one guest for every 0.77 nm² of the interface, 8.2 Å from its images. Its size is fixed, and its second interface, whose atoms are held, is 13.4 Å away across the Ir. The learned potential PET-MAD proposed forms at the interface from 27 starts. r²SCAN relaxed 8 of those forms, mostly the likeliest to be lowest. The perfect crystal, in a cell of 108 sites, was searched likewise. The starts had the guest both on sites and in holes, and an atom that it replaces goes to the perfect crystal. A guest beside a vacancy wasn't tried, and a large one may lie lower there. Nor was it tried on the sites of the Ta or inside that, where it may lie lower. Relaxations ran to 0.015 eV/Å, looser than the program's default, on 5 k-points with a Gaussian smearing of 0.25 eV. Each energy is a single point on 33 k-points, at a smearing of 0.15 eV, with a search for lower electronic states, extrapolated to no smearing. In those the program solves a few k-points and interpolates to the rest, which isn't its default, and the search's trials take a coarser mesh. The other cells' meshes are about as dense. The other methods are such single points on r²SCAN's lowest structures, scaled to their own volume of Ir: PBEsol (360 eV, lengths × 0.9959) and RPBE (360 eV, lengths × 1.011). Neighbours are an element's atoms up to 1.25 times as far as its nearest. A segregation energy is a form's energy less that of the guest's lowest form in the perfect crystal, so a negative one means that the interface binds it. Whether the guest would dissolve or precipitate isn't tested.", "known_errors": "In our tests on 6 cases at interfaces, twice the area moved the lowest segregation energy by 0.04 eV on average (8% of the mean size, and at most 0.11 eV), and the change in the work of separation by 0.07 eV on average (8% of the mean size, and at most 0.18 eV). Harder searches on other potentials found a form over 0.05 eV lower, in the bulk or at the interface, in none of 20 random cases, and on the faces in 4 of 20. None of those tests had a compound wire or SiO2. ", "lab_check": "Too few measurements could be compared to pass or fail our segregation energies at interfaces. Against the only one, a loosely measured enthalpy at Al's interface with Al₂O₃, r²SCAN bound the guest too weakly, by 57% of the measured size.", "clean_interface": {"method": "r²SCAN", "surface_cells_of_wire_and_partner": [6, 5], "angle_between_their_shortest_lattice_vectors_deg": 19.5, "wire_strain_percent": 0, "partner_principal_strains_percent": [0.8, -1.3], "wire_thickness_A": 13.4, "partner_thickness_A": 9.3, "wire_atoms_in_a_full_layer": 12, "wire_atoms_added_at_the_interface": 0, "wires_outer_layers": [{"atoms": 12, "spacing_from_the_partners_first_layer_A": 2.3}], "pairs_across_the_interface": {"Ir-Ta": {"shortest_A": 2.51, "within_3.73_A": {"pairs_per_nm2": 52.1, "mean_A": 3.0}}}, "work_of_separation_J_m2": 5.7, "work_of_parting_one_layer_within_the_wire_J_m2": 3.67, "found_by": "learned potentials' searches over translations and the number of the wire's atoms, with the lowest forms relaxed in r²SCAN. The orientation and termination were chosen, and the interface was kept sharp."}, "in_the_perfect_crystal": [{"form": "in place of Ir", "r²SCAN": {"site_without_the_guest": {"neighbours": "12 Ir at a mean 2.72 Å", "Voronoi_volume_A3": 14.2}, "guest_to_neighbours_A": {"Ir": [2.7, 2.7, 2.7, 2.7, 2.7, 2.7, 2.7, 2.7, 2.7, 2.7, 2.7, 2.7]}, "guest_Voronoi_volume_A3": 14.0, "largest_move_of_the_host_A": 0.02, "guest_Bader_charge_e": 0.38, "guest_Hirshfeld_moment_muB": 0.62}, "PBEsol": {"guest_Hirshfeld_moment_muB": 0.0}, "RPBE": {"guest_Hirshfeld_moment_muB": 0.0}}], "at_the_interface": [{"form": "in place of Ir, 1.2 Å from the plane", "such_places_per_nm2": 2.6, "r²SCAN": {"site_without_the_guest": {"neighbours": "1 Ta at a mean 2.51 Å and 9 Ir at a mean 2.71 Å", "Voronoi_volume_A3": 14.9}, "guest_to_neighbours_A": {"Ta": [2.46], "Ir": [2.56, 2.57, 2.61, 2.63, 2.69, 2.7, 2.71, 2.75, 2.77]}, "guest_Voronoi_volume_A3": 14.1, "largest_move_of_the_host_A": 0.2, "guest_Bader_charge_e": 0.09, "guest_Hirshfeld_moment_muB": 0.0, "segregation_energy_eV": -0.16}, "PBEsol": {"guest_Hirshfeld_moment_muB": 0.0}, "RPBE": {"guest_Hirshfeld_moment_muB": 0.0}}, {"form": "in place of Ir, 3.4 Å from the plane (the tightest site)", "such_places_per_nm2": 2.6, "r²SCAN": {"site_without_the_guest": {"neighbours": "12 Ir at a mean 2.72 Å", "Voronoi_volume_A3": 14.2}, "guest_to_neighbours_A": {"Ir": [2.63, 2.65, 2.66, 2.67, 2.67, 2.69, 2.7, 2.73, 2.74, 2.75, 2.78, 2.86]}, "guest_Voronoi_volume_A3": 14.1, "largest_move_of_the_host_A": 0.1, "guest_Bader_charge_e": 0.35, "guest_Hirshfeld_moment_muB": 0.38, "segregation_energy_eV": -0.13}}, {"form": "in place of Ir, 3.4 Å from the plane", "such_places_per_nm2": 2.6, "r²SCAN": {"site_without_the_guest": {"neighbours": "12 Ir at a mean 2.72 Å", "Voronoi_volume_A3": 14.2}, "guest_to_neighbours_A": {"Ir": [2.65, 2.65, 2.67, 2.68, 2.68, 2.69, 2.7, 2.71, 2.72, 2.74, 2.76, 2.77]}, "guest_Voronoi_volume_A3": 13.9, "largest_move_of_the_host_A": 0.06, "guest_Bader_charge_e": 0.34, "guest_Hirshfeld_moment_muB": 0.22, "segregation_energy_eV": -0.1}}, {"form": "in place of Ir, 3.4 Å from the plane", "such_places_per_nm2": 2.6, "r²SCAN": {"site_without_the_guest": {"neighbours": "12 Ir at a mean 2.73 Å", "Voronoi_volume_A3": 14.3}, "guest_to_neighbours_A": {"Ir": [2.67, 2.67, 2.68, 2.69, 2.7, 2.71, 2.72, 2.73, 2.73, 2.75, 2.75, 2.77]}, "guest_Voronoi_volume_A3": 14.1, "largest_move_of_the_host_A": 0.04, "guest_Bader_charge_e": 0.35, "guest_Hirshfeld_moment_muB": 0.36, "segregation_energy_eV": -0.08}}, {"form": "in place of Ir, 3.4 Å from the plane", "such_places_per_nm2": 2.6, "r²SCAN": {"site_without_the_guest": {"neighbours": "12 Ir at a mean 2.73 Å", "Voronoi_volume_A3": 14.4}, "guest_to_neighbours_A": {"Ir": [2.66, 2.68, 2.69, 2.69, 2.7, 2.71, 2.71, 2.73, 2.73, 2.74, 2.79, 2.8]}, "guest_Voronoi_volume_A3": 14.2, "largest_move_of_the_host_A": 0.05, "guest_Bader_charge_e": 0.36, "guest_Hirshfeld_moment_muB": 0.44, "segregation_energy_eV": -0.07}}, {"form": "in place of Ir, 3.4 Å from the plane", "such_places_per_nm2": 2.6, "r²SCAN": {"site_without_the_guest": {"neighbours": "12 Ir at a mean 2.72 Å", "Voronoi_volume_A3": 14.3}, "guest_to_neighbours_A": {"Ir": [2.65, 2.66, 2.66, 2.66, 2.68, 2.69, 2.69, 2.72, 2.73, 2.75, 2.77, 2.82]}, "guest_Voronoi_volume_A3": 14.0, "largest_move_of_the_host_A": 0.08, "guest_Bader_charge_e": 0.34, "guest_Hirshfeld_moment_muB": 0.27, "segregation_energy_eV": -0.03}}, {"form": "in place of Ir, 1.1 Å from the plane (the roomiest site)", "such_places_per_nm2": 2.6, "r²SCAN": {"site_without_the_guest": {"neighbours": "1 Ta at a mean 2.51 Å and 9 Ir at a mean 2.75 Å", "Voronoi_volume_A3": 15.2}, "guest_to_neighbours_A": {"Ta": [2.48], "Ir": [2.59, 2.63, 2.64, 2.68, 2.68, 2.7, 2.7, 2.73, 2.76]}, "guest_Voronoi_volume_A3": 14.4, "largest_move_of_the_host_A": 0.21, "guest_Bader_charge_e": 0.11, "guest_Hirshfeld_moment_muB": 0.0, "segregation_energy_eV": 0.07}}], "lowest_form": {"segregation_energy_eV": {"r²SCAN": -0.16, "PBEsol": -0.21, "RPBE": -0.15}, "agreement": "The methods agree on the sign. In r²SCAN, PBEsol and RPBE the interface binds the guest. They span 0.06 eV, or 29% of the largest."}, "cohesion": {"method": "The cell is parted between its two materials by 13 Å of vacuum, with a dipole correction, and relaxed. The change in the work of separation is the guest's energy on the faces less that in its lowest form at the interface (Rice and Wang's measure), so a positive one strengthens it and a negative one embrittles it. This is ideal brittle parting, with no plasticity, and it matters only as far as the guest gathers there. r²SCAN relaxed 3 of the potential's forms on the faces. The two materials stay joined at the cell's second interface.", "lab_check": "This sort missed its lab check, of the sign of a guest's effect on adhesion. With the guest in the lowest form that counted on either face, r²SCAN (in some cases r²SCAN+rVV10) had the right sign in 12 of 13 cases where it lowers a measured adhesion, and in 6 of 11 where it raises one (3 of 11 before we found values on oxides' faces unsound, and stopped counting them). With the guest kept on the wire's face those were 9 of 13 and 9 of 11. Most of the measurements are loose, and a bare face can be far more reactive than a real one.", "doubts": ["Some of these results are doubtful; see the notes after them."], "with_the_guest_on_the_face_of_the_wire": {"form": "in place of Ir, 2.2 Å beneath the outermost plane of the face of Ir", "r²SCAN": {"site_without_the_guest": {"neighbours": "12 Ir at a mean 2.71 Å", "Voronoi_volume_A3": 14.0}, "guest_to_neighbours_A": {"Ir": [2.65, 2.65, 2.65, 2.67, 2.67, 2.68, 2.7, 2.7, 2.71, 2.71, 2.72, 2.72]}, "guest_Voronoi_volume_A3": 13.7, "largest_move_of_the_host_A": 0.05, "guest_Bader_charge_e": 0.44, "guest_Hirshfeld_moment_muB": 0.79, "change_in_work_function_eV": -0.03, "segregation_energy_eV": -0.22}, "PBEsol": {"guest_Hirshfeld_moment_muB": 0.0}, "RPBE": {"guest_Hirshfeld_moment_muB": 0.0}, "change_in_work_of_separation_eV_per_guest": {"r²SCAN": -0.06, "PBEsol": 0.08, "RPBE": -0.01}}, "with_the_guest_on_the_face_of_the_other_material": {"form": "added, 1.7 Å beyond the outermost plane of the face of Ta", "r²SCAN": {"guest_to_neighbours_A": {"Ta": [2.43, 2.43, 2.8, 2.81]}, "largest_move_of_the_host_A": 0.08, "guest_Bader_charge_e": -0.67, "guest_Hirshfeld_moment_muB": 0.0, "change_in_work_function_eV": -0.25}, "PBEsol": {"guest_Hirshfeld_moment_muB": 0.0}, "RPBE": {"guest_Hirshfeld_moment_muB": 0.0}}, "notes_on_the_results": {"doubts": ["The clean Ir parts more easily within itself, so this isn't where the joint would break, and its own atoms may also gain by staying on the other face."]}}, "structure": {"about": "The lowest form at the interface, relaxed in r²SCAN, in Å, from the guest outwards. The interface is normal to z.", "cell": [[-4.078, 7.063, 0.0], [-6.797, -7.063, 0.0], [-0.947, -0.616, 22.764]], "atoms": "Ni 0.00 0.00 0.00; Ta -0.33 0.53 2.38; Ir -0.03 -1.55 -2.03; Ir 1.31 0.84 -2.04; Ir -1.38 0.80 -2.07; Ir -1.39 -2.21 0.31; Ir 2.68 0.11 0.21; Ir 1.36 -2.32 0.23; Ir 1.21 2.40 0.28; Ir -2.74 0.11 0.19; Ir -1.46 2.35 0.20; Ta 0.20 -2.33 2.53; Ir 2.68 -1.51 -2.04; Ir -2.75 -1.51 -2.04; Ir -0.07 3.19 -2.03; Ta 2.68 -1.01 2.50; Ta 2.21 1.88 2.54; Ta -2.75 -0.97 2.51; Ta -0.78 3.29 2.50; Ta -3.20 1.87 2.54; Ir 1.32 -0.75 -4.25; Ir -1.39 -0.76 -4.26; Ir -0.04 1.60 -4.25; Ir 1.30 -3.89 -2.02; Ir -1.43 -3.87 -2.02; Ir 2.66 3.16 -2.01; Ir 4.06 0.80 -2.05; Ir 3.98 2.35 0.23; Ir -0.13 -4.62 0.30; Ir -4.12 0.84 -2.03; Ir -4.06 -2.35 0.24; Ir -0.07 4.78 0.27; Ta 1.17 -0.18 4.81; Ta -2.21 -3.70 2.52; Ir -0.05 -3.12 -4.25; Ir 2.68 1.60 -4.25; Ta -1.26 -1.60 4.87; Ta -1.77 1.22 4.83; Ir -2.76 1.60 -4.25; Ta 0.66 2.65 4.88; Ta 1.54 4.81 2.51; Ir 4.04 -0.76 -4.25; Ir 1.32 3.94 -4.25; Ir -2.77 -3.11 -4.24; Ir -4.11 -0.76 -4.24; Ta 1.73 -3.01 4.85; Ir -1.41 3.95 -4.25; Ir 1.33 5.49 -2.05; Ta 3.63 1.24 4.87; Ta -4.26 -0.17 4.84; Ir -0.03 0.03 -6.46; Ta -0.71 -4.41 4.89; Ta -3.73 -2.98 4.87; Ir 1.31 -2.33 -6.46; Ir 2.69 0.02 -6.47; Ir 1.32 2.37 -6.47; Ir -1.40 -2.34 -6.46; Ir -2.75 0.02 -6.47; Ir -1.40 2.38 -6.47; Ir -1.40 -5.46 -4.24; Ta -1.73 -6.44 2.52; Ir 1.36 7.03 0.14; Ta -0.32 0.56 7.15; Ta 0.10 5.48 4.87; Ta 0.23 -2.26 7.17; Ta 2.69 -0.85 7.17; Ta -2.74 -0.85 7.17; Ta 2.12 1.98 7.17; Ir 4.04 2.38 -6.46; Ir -0.04 -4.69 -6.46; Ta -0.84 3.38 7.19; Ir -0.04 4.73 -6.46; Ta -3.30 1.98 7.16; Ta -2.21 -3.67 7.21; Ir 5.40 0.04 -6.46; Ir 2.67 4.73 -6.46; Ta 1.59 4.81 7.18; Ir -0.06 -1.52 -8.66; Ir 1.35 0.78 -8.68; Ir -1.38 0.81 -8.70; Ir 2.68 -1.58 -8.67; Ir -0.03 3.14 -8.68; Ir -2.76 -1.58 -8.67; Ir 1.30 -3.89 -8.66; Ir 2.66 3.17 -8.66; Ta 1.16 -0.13 9.53; Ir -4.09 0.78 -8.68; Ir -1.39 -3.93 -8.68; Ir 4.06 0.81 -8.70; Ta -1.21 -1.56 9.54; Ta -1.90 1.36 9.50; Ta -1.69 -6.49 7.16; Ta 0.68 2.63 9.53; Ta 1.74 -2.85 9.52; Ta 3.54 1.36 9.50; Ir 1.30 5.54 -8.66; Ta -4.27 -0.13 9.53; Ta -0.68 -4.44 9.53; Ta -3.70 -2.85 9.52; Ta 0.15 5.51 9.54; Ir 1.34 -0.82 -10.97; Ir -1.45 -0.75 -10.96; Ir 0.06 1.55 -11.01; Ir -0.07 -3.07 -10.86; Ir -2.70 1.62 -10.95; Ir 2.73 1.62 -10.95; Ir 1.29 4.00 -10.86; Ir -1.40 3.85 -10.91; Ir 3.98 -0.75 -10.96; Ir -2.76 -3.22 -10.91; Ir -4.09 -0.82 -10.97; Ir -1.30 -5.52 -11.01"}, "run_times": ["relaxations with the learned potential PET-MAD, which propose the guest's sites, 3 runs (108 to 112 atoms): 74 to 225 s each on 16 vCPUs (AMD EPYC, Intel Xeon).", "r²SCAN relaxation, 3 runs (108 to 112 atoms): 135 to 543 s each on 8 vCPUs (AMD EPYC, Intel Xeon).", "r²SCAN relaxation, 9 runs (108 to 113 atoms): 17 to 55 s each on one H100.", "r²SCAN single point, with a search for lower electronic states, in the DFT code, 2 runs (108 to 112 atoms): 302 to 1,222 s each on 16 vCPUs (AMD EPYC, Intel Xeon).", "r²SCAN single point, with a search for lower electronic states, in the DFT code, 11 runs (108 to 113 atoms): 31 to 87 s each on one H100.", "PBEsol stresses of the perfect crystal, for its lattice, in the DFT code (1 atoms): 5 s on 16 vCPUs (AMD EPYC).", "PBEsol single point, with a search for lower electronic states, in the DFT code (108 atoms): 19 s on one H200.", "PBEsol single point, with a search for lower electronic states, in the DFT code (108 atoms): 196 s on 8 vCPUs (AMD EPYC).", "RPBE stresses of the perfect crystal, for its lattice, in the DFT code (1 atoms): 5 s on 16 vCPUs (AMD EPYC).", "RPBE single point, with a search for lower electronic states, in the DFT code (108 atoms): 19 s on one H200.", "RPBE single point, with a search for lower electronic states, in the DFT code (108 atoms): 175 s on 8 vCPUs (AMD EPYC).", "r²SCAN relaxation, 5 runs (112 atoms): 611 to 843 s each on 16 vCPUs (AMD EPYC, Intel Xeon).", "r²SCAN relaxation, in which at least one calculation stopped for want of memory, 2 runs: 1,419 to 1,781 s each on 16 vCPUs (AMD EPYC 9755).", "PBEsol single point, with a search for lower electronic states, in the DFT code, 5 runs (112 to 113 atoms): 28 to 34 s each on one H100.", "PBEsol single point, with a search for lower electronic states, in the DFT code (112 atoms): 434 s on 16 vCPUs (AMD EPYC).", "RPBE single point, with a search for lower electronic states, in the DFT code, 5 runs (112 to 113 atoms): 25 to 42 s each on one H100.", "RPBE single point, with a search for lower electronic states, in the DFT code (112 atoms): 735 s on 16 vCPUs (Intel Xeon).", "r²SCAN relaxation (112 atoms): 18 s on one H200.", "r²SCAN single point, with a search for lower electronic states, in the DFT code (112 atoms): 77 s on one H200."]}